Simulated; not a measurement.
{"formula": "Rb2Cu2HgCl6", "space_group": "C2/m", "property": "relaxed structure and formation energy", "method": {"name": "r²SCAN+rVV10", "program": "dft"}, "notes": ["A learned potential took the relaxation's first steps, and DFT finished it. No distortion of lower symmetry was looked for, except any that an order of spins or orbitals brings, so the crystal may be unstable against one.", "The values with spin–orbit coupling rest on a further run, with no atom moved. All the others leave it out.", "The hull is built from a list of measured and predicted phases of these elements, in the same method. Most of those were relaxed by a learned potential and then loosely by DFT, which in a few left the potential's cell as it was.", "In our tests the cohesive energies of 22 transition metals missed by 0.4 eV per atom on average, and a compound carries its elements' errors in proportion.", "A label such as Cl1 counts that element's sites, in the structure's order.", "The formation energy is relative to bcc Rb, fcc Cu, solid Hg and Cl₂ molecules.", "Our list of phases has no other structure of this formula, so none was compared.", "r²SCAN binds monovalent Cu in halides too weakly against divalent Cu and the metal, by 0.3 to 0.5 eV for each Cu atom in our tests against measurement. So it makes the real CuCl, CuBr and CuI unstable, and halides with less Cu too stable.", "r²SCAN+rVV10 puts Cu's and Ag's filled d levels too high, so such a compound's gap is typically 1 to 2 eV too narrow, and can close."], "caution": "Some of these results are doubtful; see the notes after them.", "structure": {"cell": {"a": 12.803, "b": 7.212, "c": 7.263, "beta": 119.47}, "sites": [["Rb", "4i", 0.2314, 0, 0.7098], ["Cu", "4i", 0.4433, 0, 0.2947], ["Hg", "2a", 0, 0, 0], ["Cl", "4i", 0.2487, 0, 0.1782], ["Cl", "8j", 0.0439, 0.2482, 0.297]], "relaxed_in": "r²SCAN+rVV10", "before_relaxation": {"source": "a calculated one from the Alexandria database", "space_group": "C2/m", "cell": {"a": 12.923, "b": 7.382, "c": 7.646, "beta": 119.84}, "sites": [["Rb", "4i", 0.2265, 0, 0.7081], ["Cu", "4i", 0.4486, 0, 0.2937], ["Hg", "2a", 0, 0, 0], ["Cl", "4i", 0.2508, 0, 0.1648], ["Cl", "8j", 0.0452, 0.2477, 0.2954]]}}, "values": {"formation_energy_eV_per_atom": -1.29, "energy_above_hull_meV_per_atom": 43, "cohesive_energy_eV_per_atom": 2.98, "band_gap_eV": 0.5, "gap_is_direct": true, "least_direct_gap_eV": 0.5, "density_g_per_cm3": 4.05, "volume_Å3_per_atom": 26.54, "magnetic_order": "none", "formation_energy_with_spin_orbit_eV_per_atom": -1.286, "band_gap_with_spin_orbit_eV": 0.49, "least_direct_gap_with_spin_orbit_eV": 0.49, "dimensions_of_bonding": 3, "is_polar": false, "nearest_neighbours_Å": {"Cu–Cl": 2.2, "Hg–Cl": 2.64, "Rb–Cl": 3.3}, "neighbours": {"Rb": "10 Cl at 3.30 to 3.97 Å and 1 Cu at 3.75 Å [2 more Cl at 4.55 Å]", "Cu": "3 Cl (1 at 2.20 and 2 at 2.22 Å) and 1 Cu at 2.60 Å [CuCl₃, with angles of 110 and 123°]", "Hg": "6 Cl (4 at 2.64 and 2 at 2.78 Å) [HgCl₆ octahedron, angles 83 to 97°]", "Cl1": "1 Cu at 2.20 Å, 1 Hg at 2.78 Å (Cu–Cl–Hg 176°) and 4 Rb (1 at 3.30, 2 at 3.68 and 1 at 3.97 Å)", "Cl2": "1 Cu at 2.22 Å, 1 Hg at 2.64 Å (Cu–Cl–Hg 131°) and 3 Rb (1 at 3.30, 1 at 3.42 and 1 at 3.93 Å)"}, "lowest_mixture_of_other_formulas": [{"formula": "RbCuCl3", "space_group": "I4/mcm", "share_of_atoms": 0.649, "formation_energy_eV_per_atom": -1.451, "structure_is_from": "the Materials Project"}, {"formula": "HgCl", "space_group": "I4/mmm", "share_of_atoms": 0.156, "formation_energy_eV_per_atom": -0.738, "structure_is_from": "the Materials Project"}, {"formula": "Rb4HgCl6", "space_group": "R-3c", "share_of_atoms": 0.143, "formation_energy_eV_per_atom": -1.927, "structure_is_by_analogy": true}, {"formula": "Cu", "share_of_atoms": 0.052}], "energy_above_that_mixture_meV_per_atom": 43}, "notes_on_the_results": {"notes": ["With a gap as narrow as this crystal's, r²SCAN+rVV10 can put the wrong valley lowest, as it does in Ge.", "Through its 3 Cl, Cu shares corners with 3 Hg. Through its 6 Cl, Hg shares corners with 6 Cu. That count leaves out Rb.", "No lower state came from starting with parallel or opposed spins.", "The band gap is direct, at Γ."], "on_the_method": {"known_error": "On compounds with a large volume per atom in our tests, it missed measured formation enthalpies by 0.06 eV per atom and volumes by 1.7% on average. Its competing phases and elements may have used any of our builds. Put on one zero, their energies agreed within 0.13 meV per atom in nine of ten, but about one magnetic run in fifty ended in another state."}}, "run_times": {"relaxation_and_ground_state": ["The learned potential PET-MAD, first guess at the structure, which DFT may not use (11 atoms): 13 s on 4 vCPUs (Intel Xeon).", "r²SCAN+rVV10 single point, 4 runs (11 atoms): from 9 s (30 k-points, spin-polarised) to 14 s (48 k-points) on 4 vCPUs, summing to 45 s.", "r²SCAN+rVV10 single point, 2 runs (11 atoms): 5 s (6×6×6 k-mesh) and 11 s (5×5×5 k-mesh) on 16 vCPUs.", "r²SCAN+rVV10 relaxation (11 atoms, 72 k-points, 6 steps): 11 s on 16 vCPUs (Intel Xeon).", "r²SCAN+rVV10 single point with band energies (11 atoms, 96 k-points, bands at 114 k-points): 12 s on 16 vCPUs (Intel Xeon).", "r²SCAN+rVV10 single point with band energies (11 atoms, 96 k-points, bands at 5 k-points): 16 s on 4 vCPUs (Intel Xeon).", "r²SCAN+rVV10+SOC single point with band energies (11 atoms, 48 k-points, bands at 11 k-points): 15 s on 16 vCPUs (Intel Xeon).", "Together these used 19 vCPU-minutes."]}}